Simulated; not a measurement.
{"formula": "Na3TlF6", "space_group": "R-3", "property": "refractive index and optical absorption", "method": {"name": "r²SCAN by independent particles, moved to HSE06's gap, without excitons, local fields, phonons or spin–orbit coupling", "program": "dft", "known_error": "In our tests on 54 crystals with direct gaps over 1.2 eV, it missed the refractive index measured below the gap by 3% on average, while Abbe numbers were about a quarter too high, and absorption near the edge was often only half the measured."}, "notes": ["If p, d or f levels of Tl form a band edge, spin–orbit coupling mixes them, which can brighten a weak or forbidden transition, though not one that parity forbids, and can shrink the spread between polarisations.", "The onsets rest on HSE06's gap, which is too narrow in such halides, and leave out excitons, which lower a real edge and so take back part of that error. In our tests on five, that gap lay from 1.5 eV under the measured edge of absorption to 0.3 above it.", "The remaining notes are on the crystal's structure and ground state.", "The gap of a halide in r²SCAN is typically 25 to 35% too narrow, by our tests."], "values": {"refractive_index_at_long_wavelengths": 1.43, "electronic_permittivity": 2.05, "refractive_index_at_589_nm": 1.45, "refractive_index_at_589_nm_by_polarisation": {"across c": 1.43, "along c": 1.47}, "birefringence_at_long_wavelengths": 0.034, "birefringence_at_589_nm": 0.036, "abbe_number": 50, "onset_of_direct_absorption_at_1_per_μm_eV": 6.06, "onset_above_band_gap_eV": 0.47, "onset_of_direct_absorption_at_10_per_μm_eV": 6.38, "direct_absorption_at_589_nm_per_μm": 0, "efficiency_of_an_ideal_solar_cell_0.5_μm_thick_by_direct_absorption_percent": 0.0}, "structure": {"cell": {"a": 5.757, "c": 15.432}, "sites": [["Na", "3a", 0, 0, 0], ["Na", "6c", 0, 0, 0.2948], ["Tl", "3b", 0, 0, 0.5], ["F", "18f", 0.0319, 0.3892, 0.2569]], "relaxed_in": "r²SCAN", "starting_structure": "a calculated one from the Open Quantum Materials Database"}, "ground_state": {"method": "r²SCAN", "program": "dft", "energy_above_hull_meV_per_atom": 13, "magnetic_order": "none"}, "notes_on_the_results": {"notes": ["Every transition is moved up by 1.30 eV, which makes the least direct gap 5.64 eV, as in HSE06. The band gap in HSE06 is 5.59 eV, and without phonons nothing is absorbed between the two.", "The transition across r²SCAN's least direct gap, at Γ, is forbidden or nearly so: its Kane energy 2|p|²/m is under 0.01 eV. The first transition at that point whose mean Kane energy is 1 eV or more lies 0.44 eV higher.", "Direct absorption that is under 1 per μm, but can still matter in a thick piece, begins at the least direct gap of 5.64 eV.", "Some polarisation reaches 1 per μm at 5.93 eV, and at 6.07 eV all of them do, a spread of 0.14 eV. By axis, it is first reached at 6.07 eV across c and 5.93 eV along c.", "Up to 13 eV, the mean ε₂, smoothed by 0.1 eV, has peaks of 1.9 at 7.2 eV, 2.7 at 8.5 eV and 1.0 at 10.8 eV.", "The remaining notes are on the crystal's structure and ground state.", "Another structure of this formula, one built by analogy with a form of Na₃AlF₆, in space group P2_1/c, lies 6 meV per atom below the crystal."]}, "run_times": {"this_property": ["HSE06 single point with band energies (10 atoms, 50 k-points, bands at 3 k-points): 7 s on 16 vCPUs (AMD EPYC).", "r²SCAN single point with independent-particle optics (10 atoms, 5×5×5 k-mesh, 73 bands, k·p interpolation between the k-points): 23 s on 4 vCPUs (Intel Xeon).", "r²SCAN single point with independent-particle optics (10 atoms, 5×5×5 k-mesh, 1 k-point for the optics, 19 empty bands): 9 s on 4 vCPUs (Intel Xeon).", "Together these used 4.0 vCPU-minutes."]}}